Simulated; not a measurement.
{"formula": "CdZn7Se8", "space_group": "F-43m", "property": "large polarons", "method": {"name": "r²SCAN, by Fröhlich's model and Feynman's solution of it, from the band masses, the Born charges and the vibrations at Γ", "program": "dft", "known_error": "In our tests on six simple semiconductors and halides, the electrons' coupling lay within 20% of the value that follows from measurements in five (listed by Devreese, arXiv:cond-mat/0004497) and was half of it in CuCl (whose measured phonon we took from memory), and holes, edges of d or f bands and compounds of Pb, Bi or Po weren't tested."}, "notes": ["Spin–orbit coupling is left out. Where the edge is made of the p, d or f levels of Se, it can change a mass severalfold, and the other values change with the mass.", "Masses are in electron masses, at the polar phonons' energy from each band edge, and α is the Fröhlich coupling. The model leaves out short-range forces, which can trap a carrier whatever its α.", "The remaining notes are on the crystal's structure and ground state.", "The gap in r²SCAN is typically 20 to 30% too narrow, by our tests."], "structure": {"cell": {"a": 11.452}, "sites": [["Cd", "4a", 0, 0, 0], ["Zn", "4b", 0.5, 0.5, 0.5], ["Zn", "24g", 0.0007, 0.25, 0.25], ["Se", "16e", 0.3749, 0.3749, 0.3749], ["Se", "16e", 0.8692, 0.8692, 0.8692]], "relaxed_in": "r²SCAN", "starting_structure": "an ordered model of a disordered alloy, made by putting other elements into a structure from the Materials Project or the Crystallography Open Database and relaxing it with the learned potential PET-OMat"}, "values": {"electron_frohlich_coupling": 0.385, "electron_polaron_binding_meV": 11, "electron_polaron_mass_m_e": 0.13, "hole_frohlich_coupling": 0.924, "hole_polaron_binding_meV": 28, "hole_polaron_mass_m_e": 0.92, "mean_longitudinal_polar_phonon_meV": 30}, "ground_state": {"method": "r²SCAN", "program": "dft", "energy_above_hull_meV_per_atom": 12, "magnetic_order": "none"}, "notes_on_the_results": {"notes": ["ε∞ is 6.45 and ε₀ is 9.64, and 1/ε∞ − 1/ε₀, as a mean over directions, is 0.0515. The longitudinal polar modes that screen most lie at about 30 meV.", "Electrons: the conductivity mass is 0.12, and α uses ⟨√m⟩² = 0.12. Summed over the polar modes, α is 0.39, and with a mean phonon of 30 meV the length √(ħ/2mω) is 32.4 Å. The polaron is bound by 11.5 meV, and its mass is 0.13.", "Holes: the conductivity mass is 0.77, and α uses ⟨√m⟩² = 0.70, over 3 bands. Summed over the polar modes, α is 0.92, and with a mean phonon of 30 meV the length √(ħ/2mω) is 13.5 Å. The polaron is bound by 27.8 meV, and its mass is 0.92. By direction and band, the masses run from about 0.11 to 3.0 or more, so one mass stands for them only roughly."]}, "run_times": {"this_property": ["r²SCAN DFPT Γ-point phonons, permittivity and Born charges with their ground state (16 atoms, 4×4×4 k-mesh, 4×4×4 k-mesh for the density and further k-points of its own for the field's response): 78 s on 16 vCPUs (AMD EPYC).", "r²SCAN single point with band energies (16 atoms, 3×3×3 k-mesh, bands at 49 k-points): 16 s on 16 vCPUs (AMD EPYC).", "Together these used 25 vCPU-minutes."]}}